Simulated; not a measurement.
{"material": "amorphous SiO₂/largely crystalline HfO₂ with an oxide layer of 50% Mg and 50% Sc, at 10.9×10¹⁴ cations/cm²", "family": "thinner and thicker dipole layers between amorphous silica and largely crystalline hafnia", "design": {"dopant": "Sc", "codopant": "Mg", "share": 50, "cations": 12}, "added_cations_1e14_per_cm2": {"Mg": 5.44, "Sc": 5.44}, "method": "Learned potentials made this structure. NEP89 quenched the two films, and PET-MAD relaxed them, and then, with every mass set to 25 u, melted the middle of the stack at 5000 K, held it at 3200 K for 4.5 ps, cooled it to 1400 K in 9 ps and then to 100 K, and relaxed it. r²SCAN at 500 eV (PAW, Γ point, dipole correction) then relaxed it for up to 12 steps, towards 0.12 eV/Å. Atoms tagged 0 stayed where the potentials put them, and those tagged 2 moved as one body. The undoped stacks' and crystalline oxides' values were calculated beforehand in the DFT code, with the same PAW files. A threshold shift is the vacuum step of a blank, which is the same stack with a layer of HfO₂, less this stack's. The blank's layer has as many cations as this one. What HSE06 adds to the blank is taken from a blank with eight. No cell was tested for whether bonds still join the silica to the hafnia.", "check_against_measurements": "At this dose the method failed its check. With La, Al and Y, mean shifts from the blank were 0.37 V off, where predicting no shift gives 0.29, though the three came out in the measured order. From the stack with no layer, which wasn't the check's zero, they were 0.20 V off. The measured values were interpolated or scaled from other doses, and the other elements and quantities are unchecked at this one. Measured with Mg alone, in other stacks: −0.2 V (Ritzenthaler et al., ICICDT 2015) and −0.5 V (Sato et al., VLSI Symposium 2008), both at unknown doses. Measured with Sc alone, in other stacks: −0.05 V for a whole film of its oxide, with fixed charge taken out (Adachi et al., ECS Transactions 11(4), 157, 2007).", "limits": "There is no silicon channel, gate metal or fixed charge, and the layer was put at the interface by hand. The potentials have no explicit long-range electrostatics. PET-MAD's energies favour large dipoles more than r²SCAN's do, so it probably exaggerates differences between layers. The slab's free faces can set its gap. The melt's height is fixed by an assumed volume for each oxide, which the added thickness mostly repeats.", "note": "This is one small glass. Its step scatters from glass to glass by 0.6 to 1.2 V, depending on the layer, so only the mean of many is a prediction. A state's shares are as the DFT code divides it among the atoms, and another division would give other shares.", "zero_of_the_shifts": "The blank only adds HfO₂ to HfO₂, which should shift nothing, yet its vacuum step lies 0.41 ± 0.05 V from that of the stack with no layer, for an unknown cause. So the zero of these shifts is unsure by about that much, and those from the blank were mostly more negative than the measured ones.", "threshold_shift_of_all_cells_V": {"mean": -0.558, "standard_error": 0.078, "cells": 127, "mean_from_the_stack_with_no_layer": -0.146}, "r2SCAN": {"vacuum_step_hafnia_less_silica_eV": 0.054, "slab_gap_eV": 3.976, "highest_filled_state_shares": {"Si": 0.0, "O": 0.95, "Hf": 0.04, "Mg": 0.0, "Sc": 0.0}, "lowest_empty_state_shares": {"Si": 0.22, "O": 0.64, "Hf": 0.02, "Mg": 0.03, "Sc": 0.11}, "threshold_shift_V": -1.659, "largest_force_left_eV_per_angstrom": 0.096, "dopants": {"Mg": {"effective_coordination_number": 4.34, "oxygen_bond_angstrom": 2.019, "share_of_its_oxygens_on_Si": 0.15, "share_of_its_oxygens_on_Hf": 0.75}, "Sc": {"effective_coordination_number": 4.53, "oxygen_bond_angstrom": 2.055, "share_of_its_oxygens_on_Si": 0.36, "share_of_its_oxygens_on_Hf": 0.5}}, "Si_O_Si_bridges": 43, "oxygens_on_one_Si": 10, "O_O_bonds": 0}, "structure_from_the_learned_potentials": {"cell_angstrom": [10.5, 10.5, 29.0], "elements": "Si Si Si O Si O Si O O O O Si Si Si Si O O Si O Si Si O O Si O Si O O Si O O Si O Si O Si Si O Si Si Si O O O O O O O O Si O O O O Si O O O O O O O O O O O O O O O O O O Hf Hf O O O O O O O O O Hf O O O O O O O O Hf O O O Hf O Hf O O Hf O Hf Hf Hf O O O Hf O O Hf Hf O O Hf O O Hf Hf O O O Hf Hf O O Hf Hf O Hf O O O O Hf Hf O O Hf O O O O O Mg O Sc Sc Sc Mg O Mg O O O Sc Sc Mg O O O Mg Mg Sc O O O O", "tags": "101111000111011101011101101001101000010001110000010101001001000001010111211112112111222122212111221211221122222222112222112121111211212112121221111111111111111111111111111", "positions_angstrom": [[3.032, 7.117, 11.147], [4.583, 10.281, 6.061], [6.047, 7.011, 11.194], [9.43, 8.084, 10.58], [8.012, 8.531, 14.618], [8.107, 4.255, 10.045], [7.96, 3.932, 8.447], [3.571, 0.845, 5.304], [2.392, 4.998, 7.566], [2.529, 2.087, 13.834], [4.558, 7.349, 11.734], [8.456, 8.808, 11.68], [2.43, 1.911, 5.82], [4.014, 1.95, 13.248], [4.974, 2.884, 10.49], [2.816, 0.529, 9.653], [4.439, 0.126, 7.664], [1.583, 5.826, 13.687], [9.932, 1.533, 7.32], [6.78, 4.312, 10.976], [9.733, 0.92, 11.215], [0.476, 7.012, 14.012], [4.771, 2.489, 8.842], [1.74, 9.912, 10.175], [5.233, 4.495, 10.37], [3.667, 1.329, 8.466], [3.134, 6.407, 9.687], [2.744, 3.464, 5.392], [8.448, 7.494, 6.618], [8.939, 8.475, 13.204], [9.981, 2.108, 12.221], [3.612, 7.319, 6.349], [2.415, 8.617, 10.894], [7.721, 10.218, 5.88], [0.664, 5.128, 5.7], [2.115, 6.365, 8.397], [6.062, 6.389, 8.087], [0.677, 0.01, 11.291], [2.249, 4.91, 5.941], [8.604, 1.15, 8.173], [9.87, 1.815, 5.716], [2.63, 5.67, 14.895], [0.747, 9.281, 9.041], [6.011, 6.911, 9.603], [9.361, 3.34, 5.379], [0.924, 1.578, 5.251], [7.606, 2.42, 7.989], [9.434, 7.773, 7.896], [8.337, 8.736, 5.578], [10.314, 7.95, 9.197], [4.711, 6.505, 7.227], [3.948, 2.332, 11.6], [7.852, 10.403, 7.493], [7.301, 1.764, 19.81], [9.651, 4.77, 6.122], [9.295, 4.494, 7.695], [0.699, 6.589, 9.171], [6.132, 10.405, 5.535], [3.072, 6.178, 5.292], [6.476, 2.707, 11.245], [4.128, 8.732, 5.762], [7.008, 7.414, 7.312], [8.808, 6.131, 5.788], [6.715, 4.896, 8.077], [2.352, 7.602, 7.358], [7.949, 4.266, 14.735], [8.712, 0.802, 5.137], [2.234, 6.202, 12.212], [2.51, 1.845, 7.448], [9.236, 1.144, 9.665], [6.808, 5.683, 11.91], [0.584, 4.505, 13.671], [8.682, 1.705, 23.79], [3.159, 6.914, 19.632], [8.45, 10.49, 19.683], [4.522, 10.253, 18.361], [7.293, 8.661, 20.093], [8.651, 3.456, 21.836], [2.217, 6.459, 17.694], [1.989, 1.709, 19.96], [0.997, 8.691, 23.863], [4.568, 8.597, 20.231], [7.299, 5.221, 19.88], [4.512, 1.672, 20.151], [4.806, 5.193, 22.32], [8.685, 8.697, 23.799], [8.649, 10.444, 21.844], [5.247, 5.155, 16.35], [5.926, 3.446, 22.023], [3.436, 1.697, 23.802], [8.654, 6.955, 21.834], [2.082, 8.634, 19.652], [0.681, 6.949, 22.034], [3.172, 3.44, 19.689], [7.025, 10.314, 18.177], [9.843, 5.238, 20.1], [3.437, 8.688, 23.79], [7.395, 6.946, 23.416], [4.567, 5.186, 20.092], [10.062, 5.201, 22.321], [5.016, 6.962, 14.471], [4.685, 6.983, 18.164], [7.39, 3.451, 23.416], [3.402, 6.926, 21.842], [8.567, 7.004, 19.758], [3.097, 10.433, 19.753], [10.062, 8.696, 22.333], [3.396, 10.45, 21.845], [3.397, 3.437, 21.836], [3.435, 5.184, 23.796], [10.062, 1.698, 22.328], [0.995, 1.699, 23.858], [0.992, 5.199, 23.854], [7.393, 10.448, 23.424], [5.921, 8.682, 18.674], [9.755, 3.436, 18.246], [0.674, 3.448, 22.037], [2.146, 10.444, 23.433], [6.246, 8.694, 23.848], [0.675, 10.446, 22.05], [8.391, 3.473, 19.746], [5.848, 5.157, 18.422], [6.241, 5.197, 23.845], [2.634, 8.88, 13.585], [8.682, 5.205, 23.787], [0.638, 5.241, 18.332], [8.669, 3.313, 16.372], [7.214, 3.607, 17.845], [10.4, 2.259, 16.028], [2.145, 6.94, 23.427], [3.815, 6.729, 16.13], [9.779, 5.293, 16.388], [4.805, 1.698, 22.326], [9.768, 8.806, 20.208], [6.243, 1.704, 23.849], [1.802, 3.469, 18.083], [7.253, 7.036, 18.035], [4.813, 8.692, 22.323], [0.623, 1.765, 18.437], [5.921, 10.447, 22.039], [9.834, 1.697, 20.155], [2.146, 3.444, 23.425], [5.927, 6.943, 22.025], [2.0, 5.23, 19.924], [8.535, 10.399, 11.659], [7.869, 1.544, 15.769], [4.594, 3.43, 18.199], [4.502, 3.312, 16.1], [10.039, 7.134, 18.286], [0.575, 2.164, 13.976], [4.523, 8.831, 13.98], [9.485, 5.549, 14.439], [9.512, 0.332, 16.018], [9.809, 0.103, 18.085], [0.468, 8.935, 18.602], [0.224, 0.183, 14.389], [7.842, 6.916, 14.909], [8.974, 8.92, 15.856], [5.748, 1.523, 18.459], [6.175, 1.052, 14.872], [8.799, 7.119, 16.765], [6.702, 9.467, 14.485], [4.922, 1.382, 16.39], [5.059, 2.873, 14.147], [3.487, 10.48, 16.693], [6.359, 5.561, 14.701], [0.783, 9.073, 13.483], [4.688, 0.465, 13.475], [1.93, 0.211, 17.896], [3.933, 8.744, 15.986], [6.935, 8.295, 11.577]]}, "structure_after_r2SCAN": {"cell_angstrom": [10.5, 10.5, 29.0], "elements": "Si Si Si O Si O Si O O O O Si Si Si Si O O Si O Si Si O O Si O Si O O Si O O Si O Si O Si Si O Si Si Si O O O O O O O O Si O O O O Si O O O O O O O O O O O O O O O O O O Hf Hf O O O O O O O O O Hf O O O O O O O O Hf O O O Hf O Hf O O Hf O Hf Hf Hf O O O Hf O O Hf Hf O O Hf O O Hf Hf O O O Hf Hf O O Hf Hf O Hf O O O O Hf Hf O O Hf O O O O O Mg O Sc Sc Sc Mg O Mg O O O Sc Sc Mg O O O Mg Mg Sc O O O O", "tags": "101111000111011101011101101001101000010001110000010101001001000001010111211112112111222122212111221211221122222222112222112121111211212112121221111111111111111111111111111", "positions_angstrom": [[3.088, 7.158, 11.069], [4.583, 10.281, 6.061], [6.098, 7.04, 11.184], [9.464, 8.142, 10.498], [8.172, 8.59, 14.439], [8.117, 4.276, 10.042], [7.96, 3.932, 8.447], [3.571, 0.845, 5.304], [2.392, 4.998, 7.566], [2.747, 2.142, 13.907], [4.606, 7.485, 11.598], [8.525, 8.861, 11.606], [2.43, 1.911, 5.82], [4.148, 2.023, 13.139], [4.968, 2.918, 10.45], [2.824, 0.531, 9.642], [4.439, 0.126, 7.664], [1.762, 5.792, 13.581], [9.932, 1.533, 7.32], [6.785, 4.317, 10.965], [9.748, 0.946, 11.19], [0.683, 7.005, 13.893], [4.771, 2.489, 8.842], [1.727, 9.923, 10.107], [5.244, 4.526, 10.351], [3.667, 1.329, 8.466], [3.19, 6.426, 9.62], [2.744, 3.464, 5.392], [8.448, 7.494, 6.618], [9.146, 8.506, 13.055], [10.042, 2.148, 12.154], [3.612, 7.319, 6.349], [2.364, 8.596, 10.782], [7.721, 10.218, 5.88], [0.664, 5.128, 5.7], [2.115, 6.365, 8.397], [6.062, 6.389, 8.087], [0.663, -0.002, 11.219], [2.249, 4.91, 5.941], [8.604, 1.15, 8.173], [9.87, 1.815, 5.716], [2.865, 5.612, 14.723], [0.763, 9.325, 8.932], [6.101, 6.905, 9.599], [9.361, 3.34, 5.379], [0.924, 1.578, 5.251], [7.606, 2.42, 7.989], [9.434, 7.773, 7.896], [8.337, 8.736, 5.578], [10.356, 7.986, 9.147], [4.711, 6.505, 7.227], [3.898, 2.39, 11.513], [7.852, 10.403, 7.493], [7.536, 1.883, 19.478], [9.651, 4.77, 6.122], [9.295, 4.494, 7.695], [0.714, 6.607, 9.173], [6.132, 10.405, 5.535], [3.072, 6.178, 5.292], [6.47, 2.705, 11.178], [4.128, 8.732, 5.762], [7.008, 7.414, 7.312], [8.808, 6.131, 5.788], [6.715, 4.896, 8.077], [2.352, 7.602, 7.358], [8.109, 4.305, 14.407], [8.712, 0.802, 5.137], [2.372, 6.16, 12.093], [2.51, 1.845, 7.448], [9.246, 1.161, 9.645], [6.806, 5.684, 11.912], [0.75, 4.498, 13.505], [8.922, 1.834, 23.447], [3.4, 7.053, 19.312], [8.685, 10.607, 19.356], [4.765, 10.378, 18.03], [7.533, 8.786, 19.751], [8.892, 3.585, 21.493], [2.448, 6.591, 17.378], [2.225, 1.836, 19.62], [1.238, 8.82, 23.521], [4.813, 8.715, 19.887], [7.533, 5.33, 19.552], [4.748, 1.799, 19.81], [5.047, 5.323, 21.977], [8.926, 8.827, 23.457], [8.889, 10.574, 21.501], [5.455, 5.255, 16.043], [6.166, 3.576, 21.681], [3.676, 1.827, 23.459], [8.895, 7.085, 21.492], [2.325, 8.768, 19.307], [0.922, 7.079, 21.692], [3.407, 3.558, 19.362], [7.272, 10.437, 17.839], [10.079, 5.362, 19.778], [3.678, 8.818, 23.447], [7.636, 7.076, 23.074], [4.8, 5.322, 19.754], [10.302, 5.331, 21.978], [5.194, 7.049, 14.166], [4.917, 7.109, 17.826], [7.631, 3.58, 23.073], [3.643, 7.056, 21.499], [8.8, 7.121, 19.432], [3.335, 10.568, 19.414], [10.302, 8.826, 21.99], [3.637, 10.58, 21.502], [3.638, 3.567, 21.494], [3.676, 5.314, 23.453], [10.303, 1.828, 21.986], [1.236, 1.829, 23.516], [1.233, 5.328, 23.511], [7.634, 10.578, 23.081], [6.163, 8.81, 18.34], [9.987, 3.572, 17.935], [0.914, 3.578, 21.695], [2.387, 10.574, 23.091], [6.487, 8.824, 23.505], [0.916, 10.576, 21.707], [8.624, 3.585, 19.431], [6.08, 5.281, 18.109], [6.481, 5.327, 23.503], [2.792, 8.905, 13.35], [8.923, 5.335, 23.444], [0.881, 5.348, 18.049], [8.869, 3.42, 16.087], [7.43, 3.71, 17.519], [10.616, 2.318, 15.822], [2.386, 7.07, 23.084], [4.036, 6.832, 15.865], [9.92, 5.35, 16.046], [5.046, 1.828, 21.983], [10.008, 8.914, 19.866], [6.484, 1.833, 23.506], [2.044, 3.597, 17.744], [7.474, 7.13, 17.726], [5.054, 8.822, 21.981], [0.853, 1.886, 18.098], [6.162, 10.577, 21.697], [10.069, 1.822, 19.815], [2.386, 3.574, 23.082], [6.168, 7.072, 21.682], [2.231, 5.361, 19.605], [8.511, 10.456, 11.614], [8.102, 1.635, 15.467], [4.818, 3.548, 17.878], [4.61, 3.435, 15.807], [10.278, 7.216, 17.954], [0.765, 2.202, 13.859], [4.698, 8.926, 13.718], [9.602, 5.594, 14.107], [9.672, 0.391, 15.795], [10.054, 0.202, 17.782], [0.698, 9.026, 18.27], [0.416, 0.224, 14.209], [7.983, 6.974, 14.664], [9.161, 8.97, 15.645], [5.99, 1.651, 18.131], [6.418, 1.174, 14.584], [9.019, 7.139, 16.471], [6.899, 9.557, 14.255], [5.172, 1.516, 16.083], [5.252, 2.994, 13.876], [3.734, 10.613, 16.369], [6.51, 5.607, 14.375], [0.938, 9.062, 13.383], [4.849, 0.549, 13.262], [2.176, 0.354, 17.552], [4.149, 8.851, 15.693], [7.02, 8.294, 11.572]]}, "run_times": ["melt and quench of 2 cells with the learned potential PET-MAD, 64 runs (171 atoms): 2,186 to 6,576 s each on 4 vCPUs (AMD EPYC, Intel Xeon).", "r²SCAN relaxation, 127 runs (171 atoms): 106 to 808 s each on 16 vCPUs (AMD EPYC, Intel Xeon).", "HSE06 single point, 4 runs (171 atoms): 643 to 748 s each on 16 vCPUs (AMD EPYC)."]}